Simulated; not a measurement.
{"formula": "C8H22I6N2", "space_group": "P-1", "property": "band gap under pressure", "method": {"name": "r²SCAN+rVV10, from cells of slightly less and more volume with the shape and atoms relaxed, at 0 K", "program": "dft", "known_error": "In our tests of r²SCAN on nine mostly stiff crystals without moments, the gap's dE/d ln V was on average 1.0 eV from the measured one and its dE/dP 7 meV per GPa, though a soft crystal's error per GPa can be many times that."}, "notes": ["Its molecules, chains or layers are only weakly bound to one another, so the modulus, and any slope per GPa, is rough.", "The slopes leave out spin–orbit coupling, which can change them.", "The remaining notes are on the crystal's structure and ground state.", "With spin–orbit coupling a gap in r²SCAN+rVV10 is usually too narrow, so it needn't be nearer the real one than the gap without."], "caution": "The crystal's structure or ground state is in some doubt; see the notes after the results.", "values": {"gap_slope_with_pressure_meV_per_GPa": -136, "gap_slope_with_log_volume_eV": 1.35, "least_direct_gap_slope_with_log_volume_eV": 1.37, "hydrostatic_bulk_modulus_GPa": 9.9}, "structure": {"cell": {"a": 6.18, "b": 7.014, "c": 12.406, "alpha": 76.51, "beta": 77.55, "gamma": 83.29}, "sites": [["C", "2i", 0.0006, 0.0571, 0.4398], ["C", "2i", 0.1993, 0.8483, 0.7231], ["C", "2i", 0.2106, 0.9581, 0.6011], ["C", "2i", 0.4063, 0.8606, 0.7668], ["H", "2i", 0.0234, 0.2123, 0.434], ["H", "2i", 0.0552, 0.9079, 0.777], ["H", "2i", 0.1437, 0.0017, 0.3833], ["H", "2i", 0.174, 0.6935, 0.7302], ["H", "2i", 0.2369, 0.1132, 0.5932], ["H", "2i", 0.2443, 0.8088, 0.9362], ["H", "2i", 0.3496, 0.6046, 0.894], ["H", "2i", 0.3538, 0.8976, 0.5471], ["H", "2i", 0.4349, 1.0115, 0.7662], ["H", "2i", 0.4465, 0.2061, 0.2806], ["H", "2i", 0.5162, 0.7516, 0.9215], ["N", "2i", 0.3794, 0.7493, 0.8871], ["I", "2i", 0.121, 0.6512, 0.2194], ["I", "2i", 0.198, 0.2434, 0.9536], ["I", "2i", 0.4018, 0.5751, 0.379]], "relaxed_in": "r²SCAN+rVV10", "starting_structure": "a measured one from the Crystallography Open Database"}, "ground_state": {"method": "r²SCAN+rVV10", "program": "dft", "energy_above_hull_meV_per_atom": 42, "band_gap_eV": 1.63, "band_gap_with_spin_orbit_eV": 1.39, "magnetic_order": "none"}, "notes_on_the_results": {"notes": ["With 2% less and more volume (steps of 0.02 in ln V), and the shape and atoms relaxed, the pressure changes by +0.21 and −0.18 GPa, which is a bulk modulus of 9.9 GPa. Each 1% of volume changes a by 0.14%, b by 0.29% and c by 0.36%, and the angles too.", "The r²SCAN+rVV10 gap changes by −28 meV when squeezed and by +26 meV when stretched, so dE/d ln V is 1.35 eV and dE/dP is −135.7 meV per GPa.", "The least direct gap changes by −28 meV when squeezed and by +26 meV when stretched, so its dE/d ln V is 1.37 eV and its dE/dP is −137.8 meV per GPa.", "The remaining notes are on the crystal's structure and ground state.", "In our tests on crystals of molecules, so narrow a gap in r²SCAN+rVV10 was typically 25 to 40% narrower than HSE06's, which may itself be too narrow."]}, "run_times": {"this_property": ["r²SCAN+rVV10 relaxation in a fixed cell, 11 runs (38 atoms, 90 k-points): from 23 s (1 step) to 2.3 min (9 steps) on 16 vCPUs, summing to 14 min.", "r²SCAN+rVV10 single point with band energies, 3 runs (38 atoms, 24 k-points, bands at 62 k-points): 8 to 27 s each on 16 vCPUs, summing to 60 s.", "Together these used 4.1 vCPU-hours."]}}